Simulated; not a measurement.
{"formula": "Bi3W2SbO12", "space_group": "P1", "property": "Seebeck coefficient against doping and temperature", "of": {"carriers": "holes"}, "method": {"name": "Boltzmann equation at a constant relaxation time, on r²SCAN's bands with spin–orbit coupling", "program": "The DFT code and BoltzTraP2 26.3.1", "known_error": "In our only tests with gaps over 1 eV in r²SCAN, on three oxides and TiCoSb, whose gaps reach 2.2 eV, it fell short of all 14 measured coefficients, typically by a third. Our checks add no k-points between the lines that a note describes, so a value can occasionally be off by several times what they show, above all where many bands cross near an edge, as in a supercell."}, "notes": ["Each mass is that of one parabolic band with as many holes and the same conductivity or Seebeck coefficient.", "While one sign of carrier conducts, the coefficient depends on how the relaxation time changes with energy, and not on its length. The second set of values has scattering in proportion to the density of states, which in doped crystals missed measurements by more, nearly always falling short, and sometimes had the wrong sign.", "The highest power factor is sought among the dopings of 10¹⁷ to 10²¹ per cm³ that give the coefficient the carriers' own sign, and leave the Fermi level within 0.5 eV of the gap.", "Doping only moves the Fermi level in the static crystal's bands, which is crude at 10²¹ per cm³. Phonon drag and polarons are left out, and whether the crystal can be so doped or so heated isn't calculated."], "caution": "Some of these results are doubtful; see the notes after them.", "structure": {"cell": {"a": 5.466, "b": 5.514, "c": 8.752, "alpha": 108.64, "beta": 89.99, "gamma": 90.58}, "sites": [["Bi", "1a", 0, 0, 0], ["Bi", "1a", 0.0536, 0.3608, 0.6887], ["Bi", "1a", 0.5027, 0.8547, 0.6869], ["W", "1a", 0.0215, 0.7261, 0.3414], ["W", "1a", 0.5266, 0.2282, 0.34], ["Sb", "1a", 0.5604, 0.4882, 0.9894], ["O", "1a", 0.1015, 0.9047, 0.556], ["O", "1a", 0.2456, 0.7313, 0.8326], ["O", "1a", 0.2402, 0.4771, 0.3058], ["O", "1a", 0.2977, 0.9818, 0.3031], ["O", "1a", 0.3091, 0.2354, 0.839], ["O", "1a", 0.4478, 0.402, 0.5556], ["O", "1a", 0.5907, 0.2005, 0.1239], ["O", "1a", 0.7489, 0.7153, 0.8455], ["O", "1a", 0.789, 0.0612, 0.3757], ["O", "1a", 0.753, 0.5637, 0.3808], ["O", "1a", 0.7968, 0.2287, 0.8515], ["O", "1a", 0.9534, 0.6885, 0.1253]], "relaxed_in": "r²SCAN", "starting_structure": "a calculated one from the Materials Project"}, "values": {"net_doping_per_cm3": [1e+18, 1e+19, 1e+20, 1e+21], "seebeck_coefficient_microvolt_per_K": {"300 K": [666, 467, 271, 86], "600 K": [722, 523, 325, 125], "900 K": [743, 544, 346, 141]}, "seebeck_coefficient_with_scattering_by_density_of_states_microvolt_per_K": {"300 K": [624, 426, 233, 53], "600 K": [690, 492, 293, 95], "900 K": [719, 520, 322, 119]}, "seebeck_coefficient_by_axis_microvolt_per_K": {"best conducting": {"300 K": [674, 475, 278, 95], "600 K": [729, 531, 332, 132], "900 K": [748, 550, 351, 146]}, "second": {"300 K": [654, 456, 258, 61], "600 K": [701, 502, 303, 99], "900 K": [724, 526, 326, 121]}, "third": {"300 K": [646, 448, 255, 99], "600 K": [727, 529, 331, 139], "900 K": [752, 554, 355, 153]}}, "conductivity_over_relaxation_time_1e18_per_ohm_m_s": {"300 K": [0.0068, 0.068, 0.67, 5.4], "600 K": [0.0048, 0.048, 0.47, 3.9], "900 K": [0.0034, 0.034, 0.34, 2.8]}, "conductivity_over_relaxation_time_by_axis_1e18_per_ohm_m_s": {"best conducting": {"300 K": [0.013, 0.13, 1.2, 11], "600 K": [0.0095, 0.095, 0.94, 8.0], "900 K": [0.0071, 0.07, 0.69, 6.0]}, "second": {"300 K": [0.0061, 0.061, 0.59, 4.3], "600 K": [0.0037, 0.037, 0.36, 2.7], "900 K": [0.0024, 0.024, 0.24, 1.8]}, "third": {"300 K": [0.0017, 0.017, 0.16, 1.2], "600 K": [0.0011, 0.011, 0.11, 0.93], "900 K": [0.00084, 0.0084, 0.083, 0.72]}}, "undoped_seebeck_coefficient_microvolt_per_K": {"900 K": -895}, "undoped_seebeck_coefficient_with_scattering_by_density_of_states_microvolt_per_K": {"900 K": -1126}, "undoped_seebeck_coefficient_by_axis_microvolt_per_K": {"best conducting": {"900 K": -1098}, "second": {"900 K": -662}, "third": {"900 K": 177}}, "undoped_conductivity_over_relaxation_time_1e18_per_ohm_m_s": {"900 K": 3.4e-05}, "undoped_conductivity_over_relaxation_time_by_axis_1e18_per_ohm_m_s": {"best conducting": {"900 K": 5.9e-05}, "second": {"900 K": 4.2e-05}, "third": {"900 K": 2.1e-06}}, "undoped_carriers_of_each_sign_per_cm3": {"900 K": 1300000000000000.0}, "fermi_level_below_the_valence_band_top_eV": {"300 K": [-0.14, -0.08, -0.02, 0.07], "600 K": [-0.34, -0.22, -0.1, 0.04], "900 K": [-0.55, -0.37, -0.19, 0.0]}, "conductivity_mass_in_electron_masses": {"300 K": [4.1, 4.1, 4.2, 5.2], "600 K": [5.9, 5.9, 6.0, 7.3], "900 K": [8.2, 8.2, 8.3, 9.9]}, "seebeck_mass_in_electron_masses": {"300 K": [3.8, 3.8, 3.7, 3.0], "600 K": [2.9, 2.9, 2.9, 2.4], "900 K": [2.3, 2.3, 2.3, 1.9]}, "highest_power_factor_over_relaxation_time_1e10_W_per_m_K2_s": {"300 K": 6.2, "600 K": 7.5, "900 K": 6.6}, "doping_at_that_power_factor_per_cm3": {"300 K": 3e+20, "600 K": 5e+20, "900 K": 5e+20}, "seebeck_coefficient_at_that_power_factor_microvolt_per_K": {"300 K": 175, "600 K": 192, "900 K": 201}, "gap_of_these_bands_eV": 2.0}, "ground_state": {"method": "r²SCAN", "program": "dft", "energy_above_hull_meV_per_atom": 8, "magnetic_order": "none"}, "notes_on_the_results": {"notes": ["The bands have a gap of 2.00 eV, against a gap of 2.09 eV without spin–orbit coupling.", "Within 0.3 eV of their top, the valence bands have maxima at the zone-boundary point k = (0.5, −0.5, 0.5) (one valley, in one spin–orbit branch) and at the zone-boundary point k = (0.5, −0.5, 0) (one valley, in one spin–orbit branch, 0.02 eV lower). Here k is in the reciprocal axes of the conventional cell. Valleys with a barrier of under 15 meV between them count as one. Where the coupling parts the spins, a valley that is named for a point may lie beside it. Where two bands cross, the interpolation can make the crossing look like a valley.", "The sums count the calculated bands' states within 1.2 eV of the band edges, with BoltzTraP2's limit on the Fermi function's argument (fd._FD_XMAX) set to 60. For the second set, our script finds the mean squared velocity at each energy in bins of 0.005 meV, on up to eight randomly shifted k-meshes.", "BoltzTraP2 interpolated the bands from 921 k-points that symmetry leaves distinct, and misses further points near the edges by about 1 meV. The crystal's lattice planes lie up to 8.3 Å apart, so each k-point near a band edge was put on a line of 16 across the zone, at right angles to those planes. As a check, the sums were repeated with lines of half as many, and with a Fourier series that is smoother from one line to the next, each time with other random shifts. That changes the given tables of Seebeck coefficients and conductivities by 2% or less, with a coefficient's size taken as at least 86 μV/K and at most 500.", "The undoped values hang on the gap, and the coefficient above all on the assumption that electrons and holes have the same relaxation time. At 900 K they hold only for a perfect crystal, since a real one's defects can outnumber so few carriers. At 300 and 600 K so few carriers cross the gap that they aren't given.", "The values without an axis are for grains of all orientations side by side. In so low a symmetry the axes are the conductivity's principal ones, which are found anew at each doping and temperature. It can conduct under 5% as well along the third as it does at best, so the coefficient there is of little use.", "The remaining notes are on the crystal's structure and ground state.", "Without spin–orbit coupling, a wide gap in r²SCAN of an oxide of Bi is typically within about 10% of the measured edge of absorption."]}, "run_times": {"this_property": ["r²SCAN+SOC single point with band energies, 3 runs (18 atoms, 36 k-points): from 43 s (bands at 27 k-points) to 1.9 min (bands at 221 k-points) on 16 vCPUs, summing to 3.7 min.", "r²SCAN+SOC single point with band energies, 3 runs (18 atoms, 36 k-points): from 5.2 min (bands at 207 k-points) to 7.4 min (bands at 206 k-points) on 16 vCPUs (Intel Xeon), summing to 18 min.", "BoltzTraP2, band interpolation and Boltzmann transport, 3 runs (18 atoms, 16 bands): from 31 s to 41 s (both of those: 921 irreducible k-points) on 4 vCPUs (AMD EPYC), summing to 1.8 min.", "BoltzTraP2, band interpolation and search for valleys (18 atoms, 16 bands, 307 irreducible k-points): 4 s on 4 vCPUs (Intel Xeon).", "Together these used 6.0 vCPU-hours."]}}